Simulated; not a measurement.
{"material": "amorphous SiO₂/largely crystalline HfO₂ with an oxide layer of 50% Ho and 50% Tl", "family": "dipole layers between amorphous silica and largely crystalline hafnia", "design": {"dopant": "Ho", "codopant": "Tl", "share": 50}, "added_cations_1e14_per_cm2": {"Ho": 3.63, "Tl": 3.63}, "method": "Learned potentials made this structure. NEP89 quenched the two films, and PET-MAD relaxed them, and then, with every mass set to 25 u, melted the middle of the stack at 5000 K, held it at 3200 K for 4.5 ps, cooled it to 1400 K in 9 ps and then to 100 K, and relaxed it. r²SCAN in our DFT code at 500 eV (PAW, Γ point, dipole correction) then relaxed it for up to 12 steps, towards 0.12 eV/Å. Atoms tagged 0 stayed where the potentials put them, and those tagged 2 moved as one body. The undoped stacks' and crystalline oxides' values were calculated beforehand in our DFT code, with the same PAW files. A threshold shift is the vacuum step of a blank, which is the same stack with a layer of HfO₂, less this stack's. The learned potential is poor for open 4f shells, so it melted Y in place of Ho, and only the DFT relaxation tells the two apart. There Ho is trivalent, with its 4f electrons held in the core, so their levels are left out of the gap.", "check_against_measurements": "This method missed its check: for six elements, differences between mean shifts were 0.32 V off, where 0.25 was allowed and predicting no change gives 0.44. That supports a large change's direction, and not its size. The other quantities are unchecked. No measured shift was compared for Ho. No measured shift was compared for Tl.", "limits": "There is no silicon channel, gate metal or fixed charge, and the layer was put at the interface by hand. The potentials have no explicit long-range electrostatics. PET-MAD's energies favour large dipoles more than r²SCAN's do, so it probably exaggerates differences between layers. The slab's free faces can set its gap. The melt's height is fixed by an assumed volume for each oxide, which the added thickness mostly repeats.", "note": "This is one small glass. Its step scatters from glass to glass by 0.6 to 1.2 V, depending on the layer, so only the mean of many is a prediction. A state's shares are as our DFT code divides it among the atoms, and another division would give other shares.", "caution": "Some of these results are doubtful; see the notes after them.", "zero_of_the_shifts": "The blank only adds HfO₂ to HfO₂, which should shift nothing, yet its vacuum step lies 0.26 ± 0.05 V from that of the stack with no layer, for an unknown cause. So the zero of these shifts is unsure by about that much, and those from the blank were mostly more negative than the measured ones.", "threshold_shift_of_all_cells_V": {"mean": -0.807, "standard_error": 0.076, "cells": 126, "mean_from_the_stack_with_no_layer": -0.536}, "r2SCAN": {"vacuum_step_hafnia_less_silica_eV": -0.32, "slab_gap_eV": 3.671, "highest_filled_state_shares": {"O": 0.61, "Si": 0.01, "Hf": 0.02, "Tl": 0.34, "Ho": 0.02}, "lowest_empty_state_shares": {"O": 0.42, "Si": 0.03, "Hf": 0.19, "Tl": 0.35, "Ho": 0.01}, "threshold_shift_V": -1.37, "largest_force_left_eV_per_angstrom": 0.114, "dopants": {"Ho": {"effective_coordination_number": 5.58, "oxygen_bond_angstrom": 2.259, "share_of_its_oxygens_on_Si": 0.45, "share_of_its_oxygens_on_Hf": 0.73}, "Tl": {"effective_coordination_number": 5.38, "oxygen_bond_angstrom": 2.735, "share_of_its_oxygens_on_Si": 0.7, "share_of_its_oxygens_on_Hf": 0.35}}, "Si_O_Si_bridges": 42, "oxygens_on_one_Si": 12, "O_O_bonds": 0}, "structure_from_the_learned_potentials": {"cell_angstrom": [10.5, 10.5, 29.0], "elements": "O O O O O O O O O Si O O Si Si O Si Si Si O O O O O O O Si O O O O O Si O O O O O O O O O O Si Si Si O Si O O O Si O O O Si Si O O Si Si Si O Si O Si Si O O Si O Si Si O Hf O O O O O O O Hf Hf O O O Hf Hf O Hf O O O Hf Hf O Hf O O O Hf O O O O O O Hf O O O O Hf O O Hf O Hf Hf O O O O Hf O Hf O O O O O Hf O Hf Hf O Hf Hf O Hf O Hf O O Tl O Ho O O O O Ho Tl O Tl Ho Ho O Tl O", "tags": "1001000100101011101011011101100011011110001100100000001011101111101100002221211212211121211222111111121212112122211111221221121112222212212221221111111111111111", "positions_angstrom": [[2.508, 2.634, 10.092], [7.977, 2.748, 6.844], [0.426, 9.484, 7.426], [10.024, 1.295, 16.514], [2.584, 2.646, 5.716], [4.185, 0.449, 6.177], [9.515, 9.741, 5.239], [1.615, 5.676, 9.875], [2.039, 4.202, 7.742], [7.746, 1.691, 8.039], [8.214, 0.537, 14.886], [6.371, 1.012, 7.582], [2.359, 1.134, 9.464], [0.568, 9.525, 5.799], [7.608, 4.414, 11.741], [5.303, 4.996, 9.661], [1.893, 5.861, 11.485], [9.56, 9.828, 8.214], [6.302, 0.036, 10.327], [1.297, 8.131, 5.302], [8.413, 6.163, 10.134], [3.722, 0.31, 9.739], [8.597, 4.931, 5.602], [0.067, 10.311, 12.482], [7.444, 2.262, 9.521], [3.485, 3.226, 11.242], [0.085, 3.268, 6.214], [7.626, 6.916, 12.642], [5.828, 6.073, 10.771], [8.351, 9.051, 7.458], [9.152, 0.88, 8.044], [5.559, 10.349, 6.835], [6.697, 3.586, 14.141], [0.566, 5.639, 12.357], [2.138, 6.81, 7.478], [0.988, 0.629, 10.143], [9.744, 9.358, 9.769], [6.897, 1.941, 12.189], [2.894, 4.598, 11.889], [9.245, 4.48, 8.186], [2.243, 1.184, 7.868], [7.773, 6.522, 7.553], [3.292, 0.681, 13.229], [3.661, 8.409, 12.114], [9.147, 3.828, 6.678], [1.614, 5.299, 5.419], [7.646, 3.29, 12.882], [8.038, 7.598, 5.216], [1.598, 0.23, 5.466], [6.657, 4.666, 8.813], [1.607, 3.85, 6.224], [4.051, 5.562, 8.736], [10.165, 6.702, 6.582], [6.602, 9.758, 5.695], [7.312, 1.234, 10.777], [1.216, 6.734, 6.143], [8.086, 10.088, 17.502], [3.024, 9.922, 12.262], [4.972, 9.778, 9.679], [2.69, 1.112, 6.299], [7.354, 5.993, 11.405], [2.54, 7.319, 11.666], [10.219, 10.438, 10.942], [4.652, 8.608, 10.773], [8.467, 0.805, 16.478], [8.066, 5.465, 8.734], [4.85, 3.639, 10.469], [8.852, 0.842, 10.998], [8.619, 6.443, 6.18], [5.19, 9.317, 8.067], [2.451, 5.576, 8.49], [8.099, 9.102, 5.846], [5.636, 3.928, 21.966], [4.167, 7.429, 23.354], [2.871, 2.182, 23.729], [7.003, 5.786, 20.151], [5.313, 9.178, 23.779], [6.592, 4.093, 18.229], [1.642, 5.732, 20.137], [8.166, 3.93, 21.776], [4.075, 5.444, 19.442], [6.753, 5.678, 22.257], [1.502, 2.182, 22.254], [4.636, 1.751, 16.566], [10.04, 7.846, 18.405], [2.14, 7.275, 17.88], [1.504, 9.18, 22.251], [0.365, 4.962, 14.305], [0.064, 2.178, 23.78], [3.25, 0.232, 16.132], [9.369, 5.403, 19.153], [2.872, 9.183, 23.726], [2.87, 5.685, 23.728], [4.166, 0.429, 23.356], [8.072, 3.973, 19.664], [6.99, 2.197, 20.132], [2.634, 3.914, 19.661], [2.157, 0.817, 14.399], [1.393, 3.79, 17.991], [4.823, 6.137, 16.607], [6.115, 9.08, 17.997], [2.916, 7.43, 21.769], [4.542, 0.416, 14.223], [5.311, 5.678, 23.779], [1.996, 9.142, 16.21], [8.121, 5.682, 23.733], [4.862, 7.89, 19.022], [5.67, 2.208, 18.259], [0.386, 3.931, 21.967], [7.221, 7.304, 17.981], [0.387, 7.431, 21.966], [0.065, 9.18, 23.779], [9.417, 7.43, 23.359], [9.188, 3.039, 13.289], [9.195, 2.418, 19.015], [5.654, 5.923, 18.346], [1.068, 3.203, 14.492], [1.053, 9.201, 18.173], [4.165, 3.928, 23.357], [8.167, 0.43, 21.774], [10.194, 0.07, 19.076], [8.123, 2.182, 23.734], [8.168, 7.429, 21.775], [0.568, 1.909, 18.379], [1.88, 8.954, 19.95], [6.754, 2.181, 22.259], [4.752, 9.349, 16.547], [7.51, 9.095, 19.991], [4.094, 2.742, 19.174], [2.916, 0.431, 21.77], [5.638, 0.431, 21.967], [9.419, 0.429, 23.358], [0.388, 0.43, 21.963], [1.502, 5.682, 22.253], [3.024, 7.246, 19.688], [5.313, 2.179, 23.784], [6.754, 9.18, 22.256], [8.21, 0.492, 19.579], [5.64, 7.429, 21.966], [9.416, 3.93, 23.36], [8.122, 9.183, 23.732], [8.488, 7.27, 19.575], [2.914, 3.931, 21.772], [0.064, 5.681, 23.781], [7.312, 6.012, 15.138], [6.042, 0.338, 18.861], [6.198, 1.641, 14.9], [7.318, 1.914, 16.824], [4.25, 7.95, 13.537], [9.708, 5.416, 15.82], [1.447, 2.307, 20.149], [3.37, 7.444, 15.661], [3.47, 3.908, 14.989], [3.586, 2.076, 12.394], [10.228, 3.524, 10.654], [10.402, 1.335, 14.161], [0.428, 5.808, 17.604], [2.038, 0.645, 17.727], [6.813, 9.05, 13.094], [1.866, 5.896, 15.198]]}, "structure_after_r2SCAN": {"cell_angstrom": [10.5, 10.5, 29.0], "elements": "O O O O O O O O O Si O O Si Si O Si Si Si O O O O O O O Si O O O O O Si O O O O O O O O O O Si Si Si O Si O O O Si O O O Si Si O O Si Si Si O Si O Si Si O O Si O Si Si O Hf O O O O O O O Hf Hf O O O Hf Hf O Hf O O O Hf Hf O Hf O O O Hf O O O O O O Hf O O O O Hf O O Hf O Hf Hf O O O O Hf O Hf O O O O O Hf O Hf Hf O Hf Hf O Hf O Hf O O Tl O Ho O O O O Ho Tl O Tl Ho Ho O Tl O", "tags": "1001000100101011101011011101100011011110001100100000001011101111101100002221211212211121211222111111121212112122211111221221121112222212212221221111111111111111", "positions_angstrom": [[2.491, 2.618, 10.083], [7.977, 2.748, 6.844], [0.426, 9.484, 7.426], [10.275, 1.097, 16.283], [2.584, 2.646, 5.716], [4.185, 0.449, 6.177], [9.515, 9.741, 5.239], [1.592, 5.663, 9.849], [2.039, 4.202, 7.742], [7.746, 1.691, 8.039], [8.44, 0.397, 14.653], [6.371, 1.012, 7.582], [2.404, 1.113, 9.455], [0.568, 9.525, 5.799], [7.638, 4.362, 11.72], [5.303, 4.986, 9.658], [1.907, 5.854, 11.447], [9.56, 9.828, 8.214], [6.385, -0.005, 10.302], [1.297, 8.131, 5.302], [8.413, 6.154, 10.13], [3.813, 0.364, 9.717], [8.597, 4.931, 5.602], [0.159, 10.19, 12.424], [7.471, 2.249, 9.529], [3.501, 3.212, 11.204], [0.085, 3.268, 6.214], [7.674, 6.862, 12.622], [5.831, 6.028, 10.794], [8.351, 9.051, 7.458], [9.152, 0.88, 8.044], [5.559, 10.349, 6.835], [6.833, 3.469, 14.152], [0.582, 5.643, 12.314], [2.138, 6.81, 7.478], [1.049, 0.544, 10.101], [9.749, 9.311, 9.746], [6.995, 1.88, 12.187], [2.918, 4.594, 11.832], [9.245, 4.48, 8.186], [2.243, 1.184, 7.868], [7.773, 6.522, 7.553], [3.413, 0.626, 13.117], [3.712, 8.365, 12.036], [9.147, 3.828, 6.678], [1.614, 5.299, 5.419], [7.752, 3.243, 12.861], [8.038, 7.598, 5.216], [1.598, 0.23, 5.466], [6.657, 4.666, 8.813], [1.607, 3.85, 6.224], [4.051, 5.562, 8.736], [10.165, 6.702, 6.582], [6.602, 9.758, 5.695], [7.393, 1.191, 10.765], [1.216, 6.734, 6.143], [8.36, 9.846, 17.229], [3.082, 9.879, 12.155], [5.023, 9.783, 9.667], [2.69, 1.112, 6.299], [7.37, 5.94, 11.401], [2.575, 7.302, 11.576], [10.281, 10.366, 10.906], [4.702, 8.576, 10.702], [8.72, 0.594, 16.248], [8.066, 5.465, 8.734], [4.858, 3.604, 10.414], [8.94, 0.818, 10.962], [8.619, 6.443, 6.18], [5.19, 9.317, 8.067], [2.451, 5.576, 8.49], [8.099, 9.102, 5.846], [5.956, 3.723, 21.71], [4.487, 7.224, 23.097], [3.191, 1.977, 23.472], [7.297, 5.586, 19.898], [5.633, 8.973, 23.523], [6.868, 3.894, 17.988], [1.922, 5.542, 19.858], [8.486, 3.725, 21.52], [4.364, 5.254, 19.233], [7.073, 5.473, 22.001], [1.822, 1.976, 21.997], [4.918, 1.525, 16.374], [10.33, 7.64, 18.172], [2.447, 7.1, 17.646], [1.824, 8.975, 21.995], [0.504, 4.827, 14.214], [0.384, 1.973, 23.524], [3.5, 0.03, 15.944], [9.669, 5.208, 18.941], [3.192, 8.978, 23.47], [3.19, 5.479, 23.471], [4.486, 0.223, 23.1], [8.368, 3.776, 19.405], [7.285, 2.002, 19.878], [2.924, 3.722, 19.42], [2.314, 0.713, 14.313], [1.708, 3.589, 17.727], [5.055, 5.932, 16.408], [6.395, 8.876, 17.766], [3.237, 7.225, 21.513], [4.714, 0.319, 14.014], [5.631, 5.473, 23.523], [2.239, 8.959, 15.995], [8.441, 5.476, 23.476], [5.157, 7.694, 18.805], [5.969, 1.998, 18.061], [0.706, 3.726, 21.711], [7.501, 7.101, 17.741], [0.708, 7.226, 21.71], [0.385, 8.975, 23.523], [9.737, 7.225, 23.103], [9.309, 3.0, 13.205], [9.489, 2.22, 18.779], [5.93, 5.717, 18.134], [1.249, 3.08, 14.23], [1.32, 9.01, 17.956], [4.485, 3.722, 23.101], [8.487, 0.225, 21.518], [10.464, -0.128, 18.823], [8.443, 1.977, 23.478], [8.488, 7.224, 21.518], [0.854, 1.731, 18.146], [2.16, 8.757, 19.72], [7.074, 1.975, 22.003], [5.006, 9.136, 16.331], [7.8, 8.884, 19.741], [4.385, 2.566, 18.928], [3.236, 0.225, 21.514], [5.958, 0.225, 21.71], [9.739, 0.224, 23.101], [0.708, 0.225, 21.706], [1.822, 5.476, 21.997], [3.32, 7.057, 19.45], [5.633, 1.974, 23.527], [7.074, 8.974, 22.0], [8.502, 0.287, 19.348], [5.96, 7.224, 21.709], [9.736, 3.724, 23.104], [8.442, 8.977, 23.475], [8.777, 7.063, 19.331], [3.234, 3.725, 21.516], [0.384, 5.475, 23.525], [7.572, 5.904, 15.096], [6.343, 0.124, 18.636], [6.425, 1.455, 14.731], [7.588, 1.702, 16.633], [4.323, 7.875, 13.432], [9.899, 5.142, 15.783], [1.738, 2.113, 19.894], [3.565, 7.248, 15.524], [3.612, 3.735, 15.073], [3.662, 2.045, 12.32], [10.274, 3.499, 10.61], [10.58, 1.249, 14.015], [0.743, 5.622, 17.438], [2.322, 0.452, 17.531], [6.904, 8.98, 13.042], [1.998, 5.747, 15.134]]}, "notes_on_the_results": {"known_limit": "Where our DFT code holds a lanthanide's 4f shell in the core, it uses pslibrary's PAW files with an added f projector. That projector was set by agreement with VASP, so a repeat in VASP isn't wholly independent. "}, "run_times": ["melt and quench of 2 cells with the learned potential PET-MAD, 64 runs (160 atoms): 2,707 to 10,926 s each on 4 vCPUs (AMD EPYC, Intel Xeon).", "r²SCAN relaxation in our DFT code, 126 runs (160 atoms): 123 to 1,698 s each on 16 vCPUs (AMD EPYC, Intel Xeon).", "HSE06 single point in our DFT code, 4 runs (160 atoms): 469 to 783 s each on 16 vCPUs (AMD EPYC, Intel Xeon)."]}